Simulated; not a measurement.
{"formula": "Ta4MoCr", "space_group": "P4/mmm", "property": "orbital make-up of the electronic states", "method": {"name": "r²SCAN, with Löwdin's projections of the states", "program": "our DFT code", "known_error": "In our tests on 61 crystals, our DFT code and VASP agreed within 0.05 eV on a centre and 1 point on a share nine times in ten, but another choice of orbitals often changes a share by 10 to 60% of itself, and typically moves a centre by 0.1 eV, or by 0.3 for an early metal's d and 0.7 for a metal's p."}, "notes": ["Our DFT code projects the states on free atoms' orbitals, made orthogonal by Löwdin's method, and our own script averages over energy, so counts and shares are approximate.", "A shell's centre is the mean energy of the middle 80% of its filled states, over all its element's atoms, and its marks are the means around their 10% and 90% points. Its count includes its share of the bonds, so a formally empty shell has one too.", "Energies are from the Fermi level, and states are counted down to −17 eV. A shell may have gaps between its marks, so its centre is a mean and needn't be a level. Weight in a distant band can pull a mark far out, and the centre too.", "Densities of states are of both spins, and are converged to about 5%, except beside narrow peaks and in dips. Those at the Fermi level are averaged over about 0.1 eV, so beside a steep edge they take in its tail.", "The rest of the states lies in shells that aren't named, such as most elements' outer s, or in no orbital, as between the atoms. Most metals' empty p shells aren't projected on, so their neighbours' counts and shares take in part of that weight.", "These states are calculated without spin–orbit coupling, which would split Ta 5d.", "The remaining notes are on the crystal's structure and ground state.", "r²SCAN puts the magnetic metals Cr, Fe and Co too low in energy beside many of their compounds, so one that has been made can seem unstable, most of all where that element is among its competing phases.", "r²SCAN can give a metal moments that are too large, or that the real one lacks, and can choose the wrong order."], "caution": "The crystal's structure or ground state is in some doubt; see the notes after the results.", "structure": {"cell": {"a": 3.186, "c": 9.766}, "sites": [["Ta", "2g", 0, 0, 0.3472], ["Ta", "2h", 0.5, 0.5, 0.1624], ["Mo", "1a", 0, 0, 0], ["Cr", "1d", 0.5, 0.5, 0.5]], "relaxed_in": "r²SCAN", "starting_structure": "a calculated one from the Alexandria database"}, "values": {"filled_shells": {"Ta 5d": {"electrons_per_atom": 4.0, "centre_eV": -1.97, "lower_mark_eV": -3.9, "upper_mark_eV": -0.4}, "Mo 4d": {"electrons_per_atom": 5.4, "centre_eV": -2.0, "lower_mark_eV": -4.0, "upper_mark_eV": -0.4}, "Cr 3d": {"electrons_per_atom": 5.2, "centre_eV": -1.41, "lower_mark_eV": -3.2, "upper_mark_eV": -0.4}}, "states_at_the_fermi_level_per_eV_per_atom": 0.82, "mean_states_per_eV_per_atom_in_ranges_from_the_fermi_level": {"−1.5 to 0 eV": 1.4, "−0.3 to 0 eV": 1.13, "0 to 0.3 eV": 0.71, "0 to 1.5 eV": 0.46}, "shares_at_the_fermi_level_percent": {"Ta 5d": 48, "Cr 3d": 20, "Mo 4d": 15, "the rest": 16}, "states_at_the_fermi_level_per_eV_per_atom_of_its_element": {"Ta 5d": 0.6, "Mo 4d": 0.75, "Cr 3d": 0.99}}, "ground_state": {"method": "r²SCAN", "program": "our DFT code", "energy_above_hull_meV_per_atom": 44, "magnetic_order": "antiferromagnetic", "kind_of_order_is_decided_in_this_method": false}, "notes_on_the_results": {"notes": ["Within 1.5 eV of the Fermi level the density of states, per eV and atom and averaged over about 0.1 eV, is highest (1.61) at −0.55 eV. It stays above half of that from −2.12 to +0.03 eV, which reaches beyond those 1.5 eV. Within 1.5 eV of the Fermi level it is lowest (0.32) at +0.85 eV.", "The remaining notes are on the crystal's structure and ground state.", "The magnetic order is undecided, since the lowest states are too close to rank with confidence."]}, "run_times": {"this_property": ["Our DFT code, r²SCAN single point with density of states (12 atoms, 363 k-points, 1,764-point k-mesh for the density of states, spin-polarised): 35 s on 16 vCPUs (AMD EPYC)."]}}